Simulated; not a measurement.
{"formula": "V2O5", "space_group": "Cc", "property": "spontaneous polarisation and its reversal", "method": {"name": "r²SCAN, by the Berry phase along a path from a relaxed non-polar structure, at 0 K", "program": "The DFT code, with our own scripts for that structure, the path, the branch and the barrier", "known_error": "In our tests on 22 ferroelectric phases, the polarisation at 0 K was typically 28% from the one measured at finite temperature and usually too high, by half or more in all five with barriers under 5 meV per atom. At worst it was 6.6 times the measured one in SrBi₂Ta₂O₉ and 3.5 times in Sn₂P₂S₆, or 1.9 and 2.3 times other published values, which we took up only after seeing those misses. No measurement tests the barrier or the field."}, "notes": ["The polarisation is the change from the reference, a non-polar structure halfway to the reversed crystal, on the one branch that the Berry phase follows over 6 points of a path from there to the crystal, which are interpolated and not relaxed. It is the charge that this route carries, and one that moves other atoms, or turns whole molecules, can give another size or the opposite sign.", "The components add as vectors along the cell's oblique axes, and so aren't projections.", "The reference was relaxed with its symmetry held, and is given with its own axes, origin and order of sites.", "The shifts of the crystal's sites run from the reference to the crystal, and are measured from the mean of the O atoms.", "The reference is the top of the path. Another route could be easier.", "The ideal field comes from the path's steepest slope of the energy against the polarisation, with the whole crystal turning over at once. Real crystals switch at far lower fields, by moving the walls between domains, if they don't break down first.", "Of four far references that were found, DFT was given only the two that a learned potential, PET-OMat, chose after relaxing each itself. No value here is the potential's.", "The remaining notes are on the crystal's structure and ground state.", "The gap in r²SCAN is typically 20 to 30% too narrow, by our tests."], "caution": "Some of these results are doubtful; see the notes after them.", "values": {"spontaneous_polarisation_μC_per_cm2": 63.5, "switching_barrier_upper_bound_meV_per_atom": 71.8, "polar_well_depth_upper_bound_meV_per_atom": 71.8, "ideal_switching_field_upper_bound_MV_per_cm": 24.5, "its_components_along_the_axes_μC_per_cm2": {"a": -60.5, "c": -60.0}, "quanta_between_branches_μC_per_cm2": {"a": 64.7, "c": 64.4}, "shifts_along_the_polarisation_Å": {"V1": 0.04, "V2": 0.41, "O1": -0.05, "O2": 0.2, "O3": -0.08, "O4": 0.03, "O5": -0.11}, "reference_band_gap_eV": 1.29, "reference_energy_above_the_crystal_meV_per_atom": 71.8, "reference_structure": {"space_group": "C2/c", "cell": {"a": 7.459, "b": 7.721, "c": 7.051, "beta": 117.93}, "sites": [["V", "4a", 0, 0, 0], ["V", "4e", 0, 0.3761, 0.25], ["O", "4e", 0, 0.9527, 0.25], ["O", "8f", 0.0004, 0.2375, 0.4383], ["O", "8f", 0.2142, 0.4996, 0.8573]]}}, "structure": {"cell": {"a": 7.603, "b": 7.31, "c": 7.568, "beta": 116.41}, "sites": [["V", "4a", 0, 0.1266, 0], ["V", "4a", 0.2024, 0.2708, 0.7061], ["O", "4a", 0.1191, 0.2632, 0.9038], ["O", "4a", 0.1623, -0.0197, 0.1732], ["O", "4a", 0.3306, 0.5039, 0.3222], ["O", "4a", 0.3906, 0.245, 0.6119], ["O", "4a", 0.5167, 0.1575, 0.0203]], "relaxed_in": "r²SCAN", "starting_structure": "a calculated one from the Open Quantum Materials Database"}, "ground_state": {"method": "r²SCAN", "program": "dft", "energy_above_hull_meV_per_atom": 15, "magnetic_order": "none"}, "notes_on_the_results": {"notes": ["The path has a gap at every point that was calculated.", "The search went on to far references, which take a large shear, or a shift of over 1.2 Å for some atom or 0.56 Å as a root mean square. Their paths' values are printed only for comparison, since a real crystal may well not switch by so long a route.", "A far one, in space group Immm, lies 340 meV per atom above the crystal. Its unrelaxed path's barrier is 340 meV per atom, and it carries 63.5 μC/cm².", "The remaining notes are on the crystal's structure and ground state.", "The crystal lies 15 meV per atom above another structure of this formula, one from our own calculations in space group P4/n."]}, "run_times": {"this_property": ["r²SCAN relaxation, 7 runs (14 atoms): from 5 s (54 k-points, 2 steps) to 29 s (72 k-points, 25 steps) on 16 vCPUs (AMD EPYC), summing to 80 s.", "r²SCAN single point (14 atoms, 243 k-points): 6 s on 16 vCPUs (AMD EPYC).", "r²SCAN single point, 2 runs: 9 s (7 atoms, 540 k-points) and 11 s (14 atoms, 240 k-points) on 4 vCPUs (AMD EPYC).", "r²SCAN single point with band energies (14 atoms, 54 k-points, bands at 109 k-points): 8 s on 16 vCPUs (AMD EPYC).", "r²SCAN single point with band energies, 3 runs: from 4 s (7 atoms, 288 k-points, bands at 35 k-points) to 23 s (14 atoms, 54 k-points, bands at 50 k-points) on 4 vCPUs (AMD EPYC), summing to 38 s.", "r²SCAN single point with Berry-phase polarisation, 16 runs (14 atoms): from 21 s (245 k-points) to 42 s (320 k-points) on 16 vCPUs (AMD EPYC), summing to 7.6 min.", "The learned potential PET-OMat, screening of polarisation-switching paths (14 atoms, 4 paths): 30 s on 4 vCPUs (AMD EPYC).", "Together these used 2.5 vCPU-hours."]}}